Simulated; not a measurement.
{"formula": "Hf7ZrO16", "space_group": "I-4m2", "property": "barrier to an ion's migration", "of": {"ion": "O", "charge": -2, "mechanism": "vacancy", "path": "the easiest"}, "method": {"name": "HSE06 in a supercell, on paths from nudged elastic bands in the learned potential PET-MAD", "program": "The DFT code, with UPET 0.3.1 and ASE 3.30 for the paths", "known_error": "In our tests on 21 barriers of charged defects in insulators, nearly all of them vacancies, HSE06 missed the measured one by 0.16 eV on average and was too low in 17, where r²SCAN missed by 0.13 eV."}, "notes": ["The barrier is the least energy, above the lowest form of one isolated vacancy, at which the hops that were found join into an endless path. The energy to make the vacancy, its binding to other defects, and zero-point motion are left out.", "The supercell has 96 atoms and repeats every 10.1 Å, with the crystal's lattice held. The vacancy is made by removing O²⁻, against a uniform background charge, so no polaron goes with it. The lattice is r²SCAN's, and HSE06's own could give another barrier. The potential has no notion of charge, so its own energies may be those of another charge.", "The potential's own values come from structures that the learned potential PET-MAD relaxed and DFT didn't. The potential was trained on r²SCAN, and has no notion of charge.", "HSE06 samples the supercell's whole zone with one special k-point.", "An element's sites are numbered in the order in which the structure lists them.", "Fixed settings of the search for hops, unless a run says otherwise: BFGS relaxes the defect's forms to 0.015 eV/Å or for 150 steps, whichever comes first. A band starts with 5 to 9 images between its ends, and has springs of 1 eV/Å² and the improved tangent. FIRE moves it to 0.3 eV/Å or for 25 steps, and then, with its top image climbing and looser limits for the others, to 0.04 eV/Å or for 80 steps. A band that passes a resting place is split there. A top image that hasn't settled is then moved on its own, by BFGS. A hop is given up if its ends relax to other places, if over 0.12 eV/Å is left on its top image, or if an atom jumps over 2.2 Å between images. In a larger cell BFGS relaxes each form and saddle to 0.01 eV/Å or for 110 steps, with a saddle kept from moving along its band. Any band still running 120 minutes into the search is stopped, and so is any relaxation at 180 minutes.", "Fixed settings of DFT's correction of a hop: it takes up to 10 quasi-Newton steps, which start from the potential's force constants and move no atom over 0.2 Å. They end once the next is predicted to change the energy by under 0.02 eV, or 0.06 after the last that is allowed, and that change is added. A saddle whose first forces reach 0.15 eV/Å (rms) is also tested by a step off it, if any step is left. HSE06 takes its own such steps after the semilocal functional's, from that one's geometry and force constants wherever it has settled the cell.", "The values leave out spin–orbit coupling.", "The remaining notes are on the crystal's structure and ground state.", "The gap in r²SCAN is typically 20 to 30% too narrow, by our tests."], "caution": "Some of these results are doubtful; see the notes after them.", "values": {"barrier_eV": 0.3, "path_crosses_the_crystal": "along a, or along a like direction in a separate row", "hops_calculated_in_DFT": [{"between": "O1 and O4", "length_Å": 2.59, "saddle_above_the_lowest_form_eV": 0.28}, {"between": "O1 and O2", "length_Å": 2.59, "saddle_above_the_lowest_form_eV": 0.3}, {"between": "O2 and O3", "length_Å": 2.59, "saddle_above_the_lowest_form_eV": 0.32}, {"between": "O4 and O3", "length_Å": 2.6, "saddle_above_the_lowest_form_eV": 0.32}, {"between": "O1 and O4", "length_Å": 2.6, "direction": "along c", "saddle_above_the_lowest_form_eV": 0.49}, {"between": "O1 and O2", "length_Å": 2.6, "direction": "along c", "saddle_above_the_lowest_form_eV": 0.53}, {"between": "O2 and O3", "length_Å": 2.6, "direction": "along c", "saddle_above_the_lowest_form_eV": 0.57}, {"between": "O4 and O3", "length_Å": 2.61, "direction": "along c", "saddle_above_the_lowest_form_eV": 0.57}], "energy_above_the_lowest_form_eV": {"O1": 0.0, "O2": 0.05, "O4": 0.07, "O3": 0.08}, "neighbours_of_the_moving_ion": {"at_the_limiting_saddle": "2 Hf at 1.99 Å and 8 O at 2.71 to 3.03 Å", "nearest_other_atom_there": "Hf at 3.19 Å", "nearest_Hf_there_had_they_not_moved": "1.82 Å", "nearest_Hf_when_it_is_on_its_lattice_site": "4 at 2.05 to 2.39 Å"}, "by_the_learned_potential_alone": {"barrier_without_size_correction_eV": 0.39, "energies_along_the_limiting_hop_without_size_correction_eV": [0.0, 0.13, 0.29, 0.39, 0.24, 0.17, 0.1], "limiting_hop_bows_by_Å": 0.0}}, "structure": {"cell": {"a": 7.16, "c": 10.412}, "sites": [["Hf", "2a", 0, 0, 0], ["Hf", "4f", 0, 0.5, 0.0005], ["Hf", "8h", 0.2501, 0.7501, 0.25], ["Zr", "2b", 0, 0, 0.5], ["O", "8i", 0.2484, 0, 0.152], ["O", "8i", 0.2504, 0, 0.9021], ["O", "8i", 0.2503, 0, 0.6521], ["O", "8i", 0.2515, 0, 0.4013]], "relaxed_in": "r²SCAN", "starting_structure": "an ordered model of a disordered alloy, made by putting other elements into a structure from the Materials Project or the Crystallography Open Database and relaxing it with the learned potential PET-OMat"}, "ground_state": {"method": "r²SCAN", "program": "dft", "energy_above_hull_meV_per_atom": 45, "magnetic_order": "none"}, "notes_on_the_results": {"notes": ["As the potential relaxes it in this supercell, without DFT, the vacancy is lowest at O1. It is 0.06 eV higher at O2, 0.14 eV higher at O4 and 0.15 eV higher at O3.", "The barrier isn't corrected for the strain between the defect and its periodic copies, which is often worth 0.1 eV. The potential's correction, from a cell of 192 atoms (14.3 Å), wasn't applied, since not every form and saddle could be followed into that cell. By a sum over point charges, the charge's interaction with its copies makes the barrier too high by about 0.4 eV divided by the static permittivity, which wasn't calculated.", "For comparison, r²SCAN by the DFT code puts the limiting saddle 0.35 eV above the same form of the vacancy, in the same supercell, where HSE06 has 0.30.", "On the vacancy as r²SCAN had relaxed it, HSE06 found forces of 0.07 eV/Å (rms), and took 1 step, which moved atoms by up to 0.05 Å. On the saddle as r²SCAN had relaxed it, HSE06 found forces of 0.08 eV/Å (rms), and took 1 step, which moved atoms by up to 0.05 Å.", "HSE06's barrier was sought only for the easiest path. In the semilocal functional, the easiest path takes 0.35 eV, and joining hops into one network in all three directions takes 0.59 eV, by a calculation that rests partly on structures which only the potential relaxed.", "In the supercell the potential has 0.39 eV for the saddle that limits its own easiest path, and on the same structures, with no atom moved, a second potential, PET-OMat, has 0.23 eV.", "The search follows a limited number of forms and hops, and can miss a lower path. Of 24 candidate hops, 9 were followed to a saddle."]}, "run_times": {"this_property": ["HSE06 single point, 24 runs: from 22 s (24 atoms, 16 k-points) to 1.8 min (95 atoms, 1 k-point, charged cell) on 16 vCPUs (AMD EPYC), summing to 35 min.", "r²SCAN single point, 25 runs: from 8 s (24 atoms, 16 k-points) to 53 s (95 atoms, 1 k-point, charged cell) on 4 vCPUs (AMD EPYC), summing to 18 min.", "The learned potential PET-MAD, relaxations and nudged elastic bands for a vacancy's hops (95 atoms, at least 9 paths, minima and saddles relaxed again with 191 atoms): 40 min on 16 vCPUs (AMD EPYC).", "The learned potential PET-MAD, finite-difference Hessian to precondition DFT's steps, 12 runs (95 atoms): 2.1 to 2.9 min each on 4 vCPUs (AMD EPYC), summing to 30 min.", "Together these used 23 vCPU-hours."]}}